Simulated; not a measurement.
{"formula": "C14H10O8", "space_group": "C2/c", "property": "band gap", "method": {"name": "HSE06, without phonons or spin–orbit coupling, but for the values that name the coupling", "program": "dft", "known_error": ""}, "notes": ["HSE06's band edges were sought on its k-mesh, at points where the ground state's bands lie at or near their edges, and where its own levels pointed to a narrower gap. So a place that symmetry doesn't fix is usually taken from those bands, and is only rough.", "Coordinates of k are in the reciprocal axes of the conventional cell."], "values": {"band_gap_eV": 2.02, "gap_type": "indirect, but nearly direct", "valence_top_at": "zone-boundary point k = (0.5, 0.5, 0)", "conduction_bottom_at": "near k = (0.59, 0.21, −0.3)", "least_direct_gap_eV": 2.05, "least_direct_gap_at": "near k = (0.44, 0.43, −0.02)", "band_gap_with_spin_orbit_eV": 2.02}, "structure": {"cell": {"a": 12.074, "b": 7.935, "c": 13.63, "beta": 108.42}, "sites": [["C", "8f", 0.0095, 0.2412, 0.3059], ["C", "8f", 0.0472, 0.2134, 0.5311], ["C", "8f", 0.0591, 0.1978, 0.643], ["C", "8f", 0.0491, 0.3054, 0.0365], ["C", "8f", 0.0669, 0.3123, 0.151], ["C", "8f", 0.1081, 0.1528, 0.3738], ["C", "8f", 0.1224, 0.1409, 0.4874], ["H", "8f", 0.0266, 0.2064, 0.8465], ["H", "8f", 0.1009, 0.0792, 0.6744], ["H", "8f", 0.113, 0.2988, 0.6886], ["H", "8f", 0.2036, 0.4395, 0.1632], ["H", "8f", 0.2565, 0.0045, 0.5003], ["O", "8f", 0.1211, 0.381, 0.0055], ["O", "8f", 0.1602, 0.3925, 0.2071], ["O", "8f", 0.1811, 0.0795, 0.3432], ["O", "8f", 0.2125, 0.0524, 0.5435]], "relaxed_in": "r²SCAN+rVV10", "starting_structure": "a measured one from the Crystallography Open Database"}, "ground_state": {"method": "r²SCAN+rVV10", "program": "dft", "energy_above_hull_meV_per_atom": 248, "band_gap_eV": 1.24, "magnetic_order": "none"}, "notes_on_the_results": {"notes": ["At their nearest, the two edges' k-points lie 0.27 Å⁻¹ apart.", "Spin–orbit coupling doesn't change the gap in r²SCAN on this structure, and so is taken not to change HSE06's.", "The remaining notes are on the crystal's structure and ground state.", "Its volume ends 6% smaller than in the measured structure from which it began. The calculation leaves out thermal and zero-point expansion."]}, "run_times": {"this_property": ["HSE06 single point with band energies (64 atoms, 30 k-points, bands at 8 k-points): 61 s on 32 vCPUs (Intel Xeon).", "r²SCAN single point, 2 runs (64 atoms): 6 s (18 k-points) and 16 s (75 k-points) on 16 vCPUs.", "r²SCAN single point with band energies, 3 runs (64 atoms, 18 k-points): from 18 s (bands at 32 k-points) to 31 s (bands at 45 k-points) on 16 vCPUs (Intel Xeon), summing to 74 s.", "r²SCAN+SOC single point with band energies (64 atoms, 18 k-points, with a search for the band edges over many further k-points): 54 s on 16 vCPUs (Intel Xeon).", "Together these used 73 vCPU-minutes.", "Of these, the runs added for a study of the band edges with spin–orbit coupling (methods run: r²SCAN, r²SCAN+SOC) used 40 vCPU-minutes.", "A calculation may also rest on runs that weren't added for it."]}}